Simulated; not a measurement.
{"formula": "SrAg2Al3", "space_group": "P6/mmm", "property": "surface energy and work function", "of": {"face": "(1 0 -1 1)", "terminations": ["half a plane of Ag, with Al at 0.54 Å beneath it as cut", "half a plane of Ag, with SrAl2 at 1.09 Å beneath it as cut"]}, "method": {"name": "r²SCAN on a slab", "program": "dft", "known_error": "In our r²SCAN tests, work functions were 0.2 eV too low on average and up to 0.7 (37 faces of 16 crystals), and five elements' mean surface energies within 21% of measurement; compounds' are untested."}, "notes": ["The surface stress is rough: in our test on one face of a metal, it went from 0.8 to 1.9 N/m with the mesh and the thickness.", "The cut leaves half of one plane on each side, and a face that ends in a whole plane can have very different values.", "The slab's two sides differ, so its energy and stress are their means, and any pair of numbers is in the order of the terminations.", "The slab is bare and stoichiometric. A learned potential (PET-OMat) chose its cut and starting positions, from which r²SCAN relaxed it, with its middle held. A reconstruction may have been missed, and no other thickness was tried."], "structure": {"cell": {"a": 5.63, "c": 4.41}, "sites": [["Sr", "1a", 0, 0, 0], ["Ag", "2c", "1/3", "2/3", 0], ["Al", "3g", 0.5, 0, 0.5]], "relaxed_in": "r²SCAN", "starting_structure": "a calculated one from the Alexandria database", "slab": {"atoms": 60, "thickness_A": 16.4, "surface_cell": {"a": 7.15, "b": 10.7, "gamma": 75.3}}}, "values": {"mean_surface_energy_J_per_m2": 1.14, "work_function_eV": [4.24, 3.5], "mean_tensile_surface_stress_averaged_over_directions_N_per_m": 0.9, "outer_atoms_move_out_from_slab_middle_A": [{"Ag": -0.15}, {"Ag": -0.23}]}, "ground_state": {"method": "r²SCAN", "program": "dft", "energy_above_hull_meV_per_atom": 0, "magnetic_order": "none"}, "notes_on_the_results": {"notes": ["The cut breaks 16.2 Ag–Al (2.74 Å), 16.2 Sr–Al (3.58 Å), 6.8 Sr–Ag (3.25 Å), 5.4 Al–Al (2.81 Å) and 4.1 Ag–Ag (3.25 Å) bonds per nm², for the two new faces together.", "Another cut of this face gives 1.13 J/m², as the mean of its two sides.", "Another cut of this face gives 1.17 J/m²."]}, "run_times": {"this_property": ["The learned potential PET-OMat, first guess at the structure, which DFT may not use (6 atoms): 9 s on 4 vCPUs (AMD EPYC).", "The learned potential PET-OMat, screening and relaxations of candidate slabs, 3 runs (at most 112 atoms): from 27 s (1 face) to 2.2 min (12 faces) on 16 vCPUs, summing to 3.2 min.", "r²SCAN relaxation in a fixed cell, 5 runs (cell with vacuum): from 16 s (18 atoms, 63 k-points, 4 steps) to 6.2 min (60 atoms, 24 k-points, 4 steps) on 16 vCPUs, summing to 13 min.", "r²SCAN single point, 6 runs: from 22 s (24 atoms, 100 k-points, cell with vacuum) to 5.5 min (60 atoms, 48 k-points, cell with vacuum) on 16 vCPUs, summing to 11 min.", "r²SCAN single point, 3 runs (6 atoms): from 14 s (1,500 k-points) to 72 s (1,820 k-points) on 4 vCPUs (Intel Xeon), summing to 2.0 min.", "Together these used 7.5 vCPU-hours.", "These runs were for 5 cuts of its faces together."]}}